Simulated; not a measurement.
{"formula": "Ti6RuBi2", "space_group": "P-62m", "property": "plasma frequency and Fermi velocity", "method": {"name": "r²SCAN", "program": "The DFT code and BoltzTraP2 26.3.1", "known_error": "In our tests on 28 metals, its plasma frequencies missed the measured ones by 13% in the median and were mostly too high, most of all in the magnets Fe and FeSn, at 1.7 and 2.6 times the measured."}, "notes": ["BoltzTraP2 interpolated the bands from 288 irreducible k-points. The sums over the Fermi surface are at 300 K, without spin–orbit coupling. The plasma frequency is Drude's, unscreened. All electrons are taken to have one mean free path λ, which isn't calculated. Correlations that make electrons heavier are left out.", "These are the figures of the magnetic order that is given, and can change much with that order."], "caution": "The crystal's structure or ground state is in some doubt; see the notes after the results.", "structure": {"cell": {"a": 7.499, "c": 3.47}, "sites": [["Ti", "3f", 0.3836, 0, 0], ["Ti", "3g", 0.7577, 0, 0.5], ["Ru", "1a", 0, 0, 0], ["Bi", "2d", "1/3", "2/3", 0.5]], "relaxed_in": "r²SCAN", "starting_structure": "a calculated one from the Open Quantum Materials Database"}, "values": {"plasma_frequency_eV": 1.9, "rms_fermi_velocity_1e5_m_per_s": 2.05, "resistivity_times_mean_free_path_1e-16_ohm_m2": 34.5, "lowest_plasma_frequency_eV": 1.22, "highest_plasma_frequency_eV": 2.81, "resistivity_times_mean_free_path_along_best_axis_1e-16_ohm_m2": 20.3, "resistivity_times_mean_free_path_along_worst_axis_1e-16_ohm_m2": 52.9}, "ground_state": {"method": "r²SCAN", "program": "dft", "energy_above_hull_meV_per_atom": 116, "magnetic_order": "antiferromagnetic"}, "notes_on_the_results": {"notes": ["The plasma frequency is 1.22 eV in the ab plane and 2.81 along c, with a root mean square of 1.90. On their own k-mesh, these sums have 0.62 states per eV and atom at the Fermi level.", "The resistivity times λ is 52.9 × 10⁻¹⁶ Ω m² in the ab plane and 20.3 along c, with a harmonic mean of 34.5.", "The remaining notes are on the crystal's structure and ground state.", "Only some starts reach its moments, and DFT often gives such a metal moments that the real one lacks, so this one's may not be real."]}, "run_times": {"this_property": ["r²SCAN single point with band energies, 5 runs (18 atoms, 7×7×7 k-mesh, spin-polarised): from 87 s (bands at 51 k-points) to 4.7 min (bands at 320 k-points) on 16 vCPUs (AMD EPYC), summing to 14 min.", "BoltzTraP2, band interpolation and Boltzmann transport, 3 runs (18 atoms, 30 bands): from 6 s (51 irreducible k-points) to 7 s (288 irreducible k-points) on 4 vCPUs (AMD EPYC), summing to 20 s.", "Together these used 3.9 vCPU-hours."]}}